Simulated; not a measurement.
{"material": "Pd(111) on MoB₂(10−14) (rhombohedral MoB₂ structure)", "family": "metal films on ceramics with which they would react", "design": {"metal": "Pd(111)", "substrate": "MoB2(10-14)"}, "interface": "Pd(111) on MoB₂(10−14) (rhombohedral MoB₂ structure)", "metal_structure": "fcc", "model": "A clean film on a clean face, at 0 K. It is strained to a common cell with at least six of its atoms to a layer, and never to a smaller one or a multiple of that, even where the two lattices match, so it usually meets the face at many different sites. The work of adhesion is the work to part them, or twice the metal's surface energy if that is less. The contact angle follows from it by the Young–Dupré equation.", "method": "r²SCAN+rVV10 with PAW at 450 eV, in the DFT code. The learned potential PET-MAD searched for the face's reconstruction and the film's placing, and DFT relaxed the lowest that it found, with the ceramic's lower half held and the film's outer layers rigid. There is no dipole correction. Each material's crystal and surface energy, and an insulator's band edges, were calculated once beforehand, and aren't among this design's timed runs.", "check_against_measurements": {"summary": "This method failed its check. On 45 pairs that would react, changes in the work of adhesion were 1.3 J/m² from those of liquid drops, mostly read at second hand, where 0.45 was allowed and predicting none gives 0.94. Under half of the large changes had the right sign. The drops' works were divided by 0.78, for temperature. A real drop lies on the products of its reaction, while this film lies on the unreacted crystal. The angle was not scored, and the height and any barrier are unchecked.", "properties": {}}, "known_limit": "The work to part is the strained film's, while the metal's surface energy is the unstrained one. The contact angle, the cap on the work of adhesion and any interface energy therefore mix the two, and may be biased where the strain changes the film's area by over 5%, as it does in this cell. The size of that bias wasn't calculated.", "work_of_adhesion_J_per_m2": 3.78, "work_to_part_J_per_m2": 3.82, "work_to_part_before_sides_relax_J_per_m2": 4.32, "work_to_part_by_PET_MAD_J_per_m2": 3.19, "contact_angle_degrees": 0, "metal_surface_energy_J_per_m2": 1.89, "ceramic_surface_energy_mean_of_both_faces_J_per_m2": 2.72, "first_layer_above_highest_ceramic_atom_angstrom": 1.91, "first_layer_to_nearest_ceramic_atom": {"Pd–B": {"least_angstrom": 2.09, "mean_angstrom": 2.47}, "Pd–Mo": {"least_angstrom": 2.58, "mean_angstrom": 2.83}}, "in_the_top_angstrom_of_a_cell_of_the_bare_face": "4 B and 2 Mo", "area_angstrom2": 70.2, "film_principal_strains": [-0.0528, -0.0588], "angle_as_laid_between_film_shortest_in_plane_bond_and_face_shortest_repeat_degrees": 29.8, "k_mesh": [3, 3, 1], "crystals": ["MoB₂ is indexed in R-3m, with a = 3.010 Å, c = 20.848 Å, as DFT relaxed it. It started from the Materials Project's entry mp-2331, which PET-MAD relaxed first."], "structure_relaxed_by_PET_MAD": {"cell_angstrom": [[-7.245, -2.806, 0.0], [3.261, -8.419, 0.0], [0.0, 0.0, 28.016]], "elements": ["B", "B", "B", "Mo", "Mo", "Mo", "B", "B", "B", "B", "B", "B", "Mo", "Mo", "Mo", "B", "B", "B", "B", "B", "B", "Mo", "Mo", "Mo", "B", "B", "B", "B", "B", "B", "Mo", "Mo", "Mo", "B", "B", "B", "B", "B", "B", "Mo", "Mo", "Mo", "B", "B", "B", "B", "B", "B", "Mo", "Mo", "Mo", "B", "B", "B", "B", "B", "B", "Mo", "Mo", "Mo", "B", "B", "B", "B", "B", "B", "Mo", "Mo", "Mo", "B", "B", "B", "Pd", "Pd", "Pd", "Pd", "Pd", "Pd", "Pd", "Pd", "Pd", "Pd", "Pd", "Pd", "Pd", "Pd", "Pd", "Pd", "Pd", "Pd", "Pd", "Pd", "Pd", "Pd", "Pd", "Pd", "Pd", "Pd", "Pd", "Pd", "Pd", "Pd", "Pd", "Pd", "Pd", "Pd", "Pd", "Pd", "Pd", "Pd", "Pd", "Pd", "Pd", "Pd", "Pd", "Pd", "Pd", "Pd", "Pd", "Pd"], "positions_angstrom": [[0.429, -6.287, 5.642], [-0.658, -3.481, 5.642], [1.516, -9.094, 5.642], [1.458, -4.276, 5.605], [0.371, -1.469, 5.605], [2.545, -7.082, 5.605], [-3.638, -7.864, 5.5], [-4.725, -5.057, 5.5], [-2.551, -10.67, 5.5], [-3.693, -6.271, 6.03], [-4.78, -3.465, 6.03], [-2.606, -9.078, 6.03], [-1.596, -7.073, 6.47], [-2.683, -4.266, 6.47], [-0.509, -9.879, 6.47], [-0.494, -5.031, 6.341], [-1.581, -2.225, 6.341], [0.593, -7.838, 6.341], [0.823, -4.522, 7.714], [-0.264, -1.716, 7.714], [1.91, -7.328, 7.714], [-4.208, -8.085, 7.805], [-5.295, -5.278, 7.805], [-3.121, -10.891, 7.805], [-3.097, -6.041, 7.842], [-4.184, -3.234, 7.842], [-2.01, -8.847, 7.842], [-2.194, -7.305, 8.647], [-3.281, -4.498, 8.647], [-4.368, -1.692, 8.647], [-1.04, -5.244, 8.709], [-2.128, -2.438, 8.709], [0.047, -8.051, 8.709], [1.189, -5.994, 8.776], [0.102, -3.188, 8.776], [-0.985, -0.382, 8.776], [-4.783, -8.309, 10.056], [-5.869, -5.501, 10.052], [-6.957, -2.696, 10.057], [-3.641, -6.251, 10.14], [-4.727, -3.446, 10.141], [-2.554, -9.06, 10.141], [-1.404, -6.998, 10.192], [-2.492, -4.193, 10.198], [-3.58, -1.393, 10.201], [-1.608, -5.459, 10.995], [-2.696, -2.664, 11.003], [-0.53, -8.278, 10.996], [0.616, -6.217, 11.052], [-0.467, -3.406, 11.039], [1.702, -9.023, 11.054], [-5.514, -6.975, 11.118], [-6.597, -4.17, 11.118], [-4.425, -9.783, 11.118], [-4.243, -6.484, 12.403], [-5.319, -3.672, 12.414], [-3.17, -9.295, 12.403], [-2.039, -7.236, 12.394], [-3.109, -4.441, 12.432], [-0.939, -10.061, 12.423], [-0.91, -5.184, 12.609], [-2.005, -2.399, 12.622], [0.213, -7.987, 12.558], [0.004, -6.42, 13.389], [-1.113, -3.658, 13.398], [1.103, -9.288, 13.394], [1.108, -4.387, 13.308], [0.038, -1.624, 13.302], [2.205, -7.219, 13.291], [-3.967, -7.948, 13.369], [-5.008, -5.167, 13.335], [-2.85, -10.824, 13.372], [-5.048, -9.975, 15.877], [-5.485, -12.517, 15.522], [-6.695, -5.807, 15.584], [-7.108, -8.435, 15.542], [-7.457, -10.936, 14.704], [-7.896, -13.45, 15.414], [-9.118, -6.692, 15.359], [-9.535, -9.217, 14.948], [-2.687, -9.091, 14.68], [-3.035, -11.592, 15.502], [-4.302, -4.823, 15.283], [-4.604, -7.441, 15.515], [-4.037, -8.806, 17.991], [-4.494, -11.435, 17.983], [-5.719, -4.641, 17.868], [-6.121, -7.232, 17.895], [-6.594, -9.804, 17.992], [-6.947, -12.337, 17.857], [-8.169, -5.588, 17.884], [-8.568, -8.175, 17.839], [-8.924, -10.748, 17.07], [-2.08, -10.45, 17.852], [-10.574, -6.505, 17.793], [-3.682, -6.275, 17.816], [-3.172, -7.674, 20.269], [-3.564, -10.246, 20.269], [-4.802, -3.464, 20.269], [-5.195, -6.037, 20.269], [-5.587, -8.609, 20.269], [-5.979, -11.182, 20.269], [-7.217, -4.4, 20.269], [-7.61, -6.972, 20.269], [-8.002, -9.545, 20.269], [-8.394, -12.117, 20.269], [-9.633, -5.335, 20.269], [-10.025, -7.908, 20.269], [-5.043, -10.012, 22.516], [-5.436, -12.585, 22.516], [-6.674, -5.803, 22.516], [-7.066, -8.375, 22.516], [-7.458, -10.948, 22.516], [-7.851, -13.52, 22.516], [-9.089, -6.738, 22.516], [-9.481, -9.311, 22.516], [-2.628, -9.077, 22.516], [-3.02, -11.65, 22.516], [-4.259, -4.867, 22.516], [-4.651, -7.44, 22.516]]}, "structure_relaxed_by_DFT": {"cell_angstrom": [[-7.245, -2.806, 0.0], [3.261, -8.419, 0.0], [0.0, 0.0, 28.016]], "elements": ["B", "B", "B", "Mo", "Mo", "Mo", "B", "B", "B", "B", "B", "B", "Mo", "Mo", "Mo", "B", "B", "B", "B", "B", "B", "Mo", "Mo", "Mo", "B", "B", "B", "B", "B", "B", "Mo", "Mo", "Mo", "B", "B", "B", "B", "B", "B", "Mo", "Mo", "Mo", "B", "B", "B", "B", "B", "B", "Mo", "Mo", "Mo", "B", "B", "B", "B", "B", "B", "Mo", "Mo", "Mo", "B", "B", "B", "B", "B", "B", "Mo", "Mo", "Mo", "B", "B", "B", "Pd", "Pd", "Pd", "Pd", "Pd", "Pd", "Pd", "Pd", "Pd", "Pd", "Pd", "Pd", "Pd", "Pd", "Pd", "Pd", "Pd", "Pd", "Pd", "Pd", "Pd", "Pd", "Pd", "Pd", "Pd", "Pd", "Pd", "Pd", "Pd", "Pd", "Pd", "Pd", "Pd", "Pd", "Pd", "Pd", "Pd", "Pd", "Pd", "Pd", "Pd", "Pd", "Pd", "Pd", "Pd", "Pd", "Pd", "Pd"], "positions_angstrom": [[0.429, -6.287, 5.642], [-0.658, -3.481, 5.642], [1.516, -9.094, 5.642], [1.458, -4.276, 5.605], [0.371, -1.469, 5.605], [2.545, -7.082, 5.605], [-3.638, -7.864, 5.5], [-4.725, -5.057, 5.5], [-2.551, -10.67, 5.5], [-3.693, -6.271, 6.03], [-4.78, -3.465, 6.03], [-2.606, -9.078, 6.03], [-1.596, -7.073, 6.47], [-2.683, -4.266, 6.47], [-0.509, -9.879, 6.47], [-0.494, -5.031, 6.341], [-1.581, -2.225, 6.341], [0.593, -7.838, 6.341], [0.823, -4.522, 7.714], [-0.264, -1.716, 7.714], [1.91, -7.328, 7.714], [-4.208, -8.085, 7.805], [-5.295, -5.278, 7.805], [-3.121, -10.891, 7.805], [-3.097, -6.041, 7.842], [-4.184, -3.234, 7.842], [-2.01, -8.847, 7.842], [-2.194, -7.305, 8.647], [-3.281, -4.498, 8.647], [-4.368, -1.692, 8.647], [-1.04, -5.244, 8.709], [-2.128, -2.438, 8.709], [0.047, -8.051, 8.709], [1.189, -5.994, 8.776], [0.102, -3.188, 8.776], [-0.985, -0.382, 8.776], [-4.812, -8.315, 10.035], [-5.902, -5.51, 10.038], [-6.985, -2.707, 10.038], [-3.644, -6.252, 10.133], [-4.728, -3.444, 10.136], [-2.559, -9.06, 10.129], [-1.418, -7.002, 10.184], [-2.508, -4.196, 10.188], [-3.596, -1.397, 10.193], [-1.612, -5.459, 10.975], [-2.698, -2.662, 10.984], [-0.531, -8.276, 10.98], [0.607, -6.216, 11.026], [-0.483, -3.411, 11.016], [1.692, -9.029, 11.03], [-5.523, -6.977, 11.091], [-6.605, -4.171, 11.098], [-4.431, -9.784, 11.092], [-4.275, -6.489, 12.356], [-5.35, -3.684, 12.376], [-3.188, -9.299, 12.349], [-2.052, -7.224, 12.371], [-3.117, -4.439, 12.399], [-0.938, -10.072, 12.4], [-0.912, -5.186, 12.582], [-2.006, -2.392, 12.604], [0.199, -7.99, 12.554], [-0.012, -6.422, 13.383], [-1.117, -3.659, 13.374], [1.089, -9.287, 13.396], [1.108, -4.402, 13.322], [0.024, -1.605, 13.317], [2.197, -7.217, 13.284], [-3.987, -7.952, 13.312], [-5.038, -5.176, 13.283], [-2.874, -10.828, 13.32], [-5.044, -9.957, 15.858], [-5.494, -12.504, 15.536], [-6.686, -5.801, 15.549], [-7.112, -8.43, 15.528], [-7.446, -10.927, 14.724], [-7.9, -13.442, 15.409], [-9.11, -6.678, 15.318], [-9.523, -9.224, 14.95], [-2.702, -9.096, 14.639], [-3.034, -11.575, 15.5], [-4.297, -4.812, 15.201], [-4.586, -7.43, 15.488], [-4.034, -8.814, 17.963], [-4.494, -11.442, 17.962], [-5.72, -4.653, 17.822], [-6.121, -7.244, 17.867], [-6.601, -9.818, 17.954], [-6.948, -12.347, 17.847], [-8.167, -5.6, 17.846], [-8.574, -8.186, 17.806], [-8.93, -10.769, 17.067], [-2.084, -10.462, 17.843], [-10.576, -6.513, 17.746], [-3.68, -6.283, 17.784], [-3.174, -7.679, 20.223], [-3.566, -10.251, 20.223], [-4.804, -3.469, 20.223], [-5.196, -6.042, 20.223], [-5.589, -8.614, 20.223], [-5.981, -11.187, 20.223], [-7.219, -4.404, 20.223], [-7.611, -6.977, 20.223], [-8.004, -9.55, 20.223], [-8.396, -12.122, 20.223], [-9.634, -5.34, 20.223], [-10.026, -7.912, 20.223], [-5.045, -10.017, 22.47], [-5.437, -12.59, 22.47], [-6.676, -5.808, 22.47], [-7.068, -8.38, 22.47], [-7.46, -10.953, 22.47], [-7.852, -13.526, 22.47], [-9.091, -6.743, 22.47], [-9.483, -9.316, 22.47], [-2.63, -9.082, 22.47], [-3.022, -11.654, 22.47], [-4.26, -4.872, 22.47], [-4.653, -7.445, 22.47]]}, "work_of_adhesion_is_capped": "The calculated work to part is larger than the metal's own work of cohesion, so the work of adhesion is the latter. The work to part is the interface's, and a margin of under about 0.1 J/m² doesn't settle which would break first.", "notes_on_the_results": {"warnings": ["By PET-MAD's energies of known phases, these two would react, by 0.12 eV an atom. This is their contact before any new phase has grown."]}, "run_times": ["search of a film's placings with PET-MAD (120 atoms): 66 s on 16 vCPUs (Intel Xeon).", "r²SCAN+rVV10 relaxation of a slab, 5 runs (48 to 120 atoms): 57 to 357 s each on 16 vCPUs (AMD EPYC, Intel Xeon)."]}